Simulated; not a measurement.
{"step": "CH2C(CH2)C(CH2)CH2* → CH2C(CH)C(CH2)CH2* + H*", "face": "CsCl-type RuSi(110)", "about": "Part of a network of reactions for the thermal atomic layer deposition of RuSi on itself. The slab was cut from the crystal at rev-vdW-DF2's lattice (a = 2.931 Å), and is 6.3 Å thick, with its lowest 50% of atoms held and Ru and Si outermost. In rev-vdW-DF2 it had the lowest surface energy of 8 endings of 5 low-index faces that aren't polar, each in its smallest cell, at chemical potentials midway between those of the film's equilibria with its two neighbouring solids. In rev-vdW-DF2's tests of this slab with Cl, CO and an adatom, a finer k-mesh than the energies' moved an energy of adsorption by up to 0.03 eV (1.5%), a wider cell (where the site was the same) by 0.02 eV (1.1%), and more held layers by 0.04 eV (2.2%), where the percentages are of those energies' mean size. The film is taken to be this form of the crystal, though it may grow in another, or be amorphous.", "method": "Plane-wave PAW DFT in our DFT code. rev-vdW-DF2 made the structures and vibrations, from starts that learned potentials proposed, and r²SCAN+rVV10, optB88-vdW and RPBE are single points on those structures. optB88-vdW is close kin to rev-vdW-DF2, so their agreement shows little, and RPBE has no dispersion, so it binds large fragments too weakly. A star marks what is adsorbed. Each fragment is alone in its cell on a clean face, where a film that grows is crowded and rough. Energies are electronic, with no zero-point energy unless they say so. The slab is Ru32Si32, with its lowest 32 atoms held, in a cell of 0.97 nm² by 22.5 Å, with a dipole correction. Its k-mesh is 2×2 shifted for structures and 3×3 for energies, which are extrapolated from a Gaussian smearing of 0.2 eV. Each energy had a search for lower electronic states. rev-vdW-DF2's also tested for a magnet, and the other methods have spin only where it found one. Wavenumbers are with the slab held still, so by the reduced mass the stretch of a bond to one of its atoms is too low, by up to about half where that atom is much the lighter. Reactants and products are each at their lowest found, and apart, from runs that aren't among those timed here. Atoms count as bonded within 1.22 times the sum of their covalent radii plus 0.1 Å, and hollows of different stacking aren't told apart.", "search": "The learned potential PET-MAD began 18 scans and 40 guesses with the bonds half made, and refined the lowest, which it also tried at 24 other places. Another learned potential climbed from 32 copies of the lowest tops. DFT tried 4 of the lowest paths, and a lower one may exist. Moves between sites and conformers are taken to be faster than the step. One calculator jumped between all these structures, which is the likely cause of any warning on its trajectory's energy.", "known_errors": ["Against 15 barriers of small molecules on Ru, Rh, Ir and NiAl, derived from measurements (three are those of functionals that match molecular beams, one of them RPBE), the mean absolute error was 0.41 eV (46% of the mean size) in rev-vdW-DF2, 0.50 (55%) in r²SCAN+rVV10, 0.35 (39%) in optB88-vdW and 0.16 (18%) in RPBE. On average rev-vdW-DF2 put the 7 from the gas 0.56 eV (77%) too low, the 5 splittings on the surface 0.29 eV (31%) too low and the 3 recombinations 0.28 eV (22%) too high. In rev-vdW-DF2, 29 differences between them of over 0.2 eV (0.87 on average) were 58% off, and 86% had the right sign. So rev-vdW-DF2 missed our pass mark (0.2 eV and 25%, with differences under 50% off and 85% right in sign). RPBE met it. Trends between faces are barely tested. No measured case had a halogen, a precursor or a large ligand, or was on Mo or a silicide.", "A random 162 steps were searched again on PET-MAD alone, about three times as hard and from another seed. In rev-vdW-DF2 its top was over 0.1 eV lower (about 14% of a typical barrier) in 24, and that much higher in 11. Only 10 of the lower ones were converged saddles that lead to the products, and those were at most 0.5 eV lower.", "As a test of the program alone, VASP made r²SCAN+rVV10 single points on the same structures for 1099 steps of smaller fragments without spin. Its barriers differed from our DFT code's by a mean 0.004 eV (0.6% of their mean size), and by at most 0.03."], "outcome": "The top is a saddle that was converged on DFT's forces, with a negative curvature along its mode. DFT relaxations from its two sides gave the structures before and after it. Those could stop at 0.05 eV/Å, so either may be a shelf and no true minimum.", "top_above_the_reactants_eV": {"rev-vdW-DF2": 0.95, "r²SCAN+rVV10": 0.89, "optB88-vdW": 1.03, "RPBE": 1.11, "range": "0.22 eV, 22% of their mean size (0.14 eV without RPBE)"}, "reaction_energy_eV": {"rev-vdW-DF2": 0.5, "r²SCAN+rVV10": 0.32, "optB88-vdW": 0.64, "RPBE": 0.75, "range": "0.43 eV, 78% of their mean size (0.32 eV without RPBE)", "signs": "agree"}, "rates": {"about": "By transition-state theory, at kT/h over the highest in free energy of the top and the two sides, with no tunnelling, diffusion or count of equivalent paths. Where two fragments meet, a constant is per site, and is to be multiplied by both coverages. The adsorbate's atoms vibrate harmonically on a rigid slab, with imaginary modes and those under 50 cm⁻¹ raised to that, which understates the entropy of what is loosely bound.", "°C": [200, 300, 400], "forward": {"rev-vdW-DF2_zero_point_change_to_the_top_eV": -0.11, "rev-vdW-DF2_prefactor_over_the_top_at_300_°C_per_s": "2.6e+12", "log10_rate_constant_per_s": {"rev-vdW-DF2": [3.5, 5.1, 6.2], "r²SCAN+rVV10": [4.1, 5.6, 6.6], "optB88-vdW": [2.7, 4.4, 5.6], "RPBE": [1.8, 3.6, 5.0], "range": [2.3, 2.0, 1.6], "range_without_RPBE": [1.4, 1.2, 1.0]}}, "backward": {"rev-vdW-DF2_zero_point_change_to_the_top_eV": 0.01, "rev-vdW-DF2_prefactor_over_the_top_at_300_°C_per_s": "9.3e+12", "log10_rate_constant_per_s": {"rev-vdW-DF2": [8.0, 8.9, 9.5], "r²SCAN+rVV10": [6.8, 7.9, 8.7], "optB88-vdW": [8.7, 9.5, 10.0], "RPBE": [8.9, 9.7, 10.2], "range": [2.1, 1.8, 1.5], "range_without_RPBE": [1.9, 1.6, 1.3]}}}, "in_rev-vdW-DF2": {"apart": {"CH2C(CH2)C(CH2)CH2*": "C to 1 Ru (×4)", "CH2C(CH)C(CH2)CH2*": "C to 1 Ru and 1 Si; C to 1 Ru (×4); C to 1 Si", "H*": "H to 1 Ru"}, "along_the_path": {"before": {"eV_against_the_top_on_the_structures_mesh": -0.57, "parting_C5–H6_Å": 1.13, "bonded": "C to 1 Ru (×3); C to 1 Ru and 1 Si; C to 1 Si"}, "top": {"eV_against_the_top_on_the_structures_mesh": 0.0, "parting_C5–H6_Å": 1.7, "bonded": "C to 1 Ru (×3); C to 1 Ru and 1 Si; H to 1 Ru; C to 1 Si (×2)"}, "after": {"eV_against_the_top_on_the_structures_mesh": -0.2, "parting_C5–H6_Å": 2.44, "bonded": "C to 1 Ru (×3); C to 1 Ru and 1 Si; H to 1 Ru; C to 1 Si (×2)"}}, "at_the_top": {"bonds_to_the_slab_Å": {"C1–Ru(s)": [2.25], "C4–Ru(s)": [2.31], "C5–Si(s)": [1.88], "C5–Ru(s)": [2.27], "H6–Ru(s)": [1.65], "C8–Si(s)": [2.43], "C9–Ru(s)": [2.34], "C12–Si(s)": [2.04]}, "own_bonds_Å": {"C1–C4": 1.42, "C4–C5": 1.5, "C4–C8": 1.48, "C8–C9": 1.43, "C8–C12": 1.45}, "bader_charge_e": -1.49, "bader_charges_e": {"C1": -0.12, "C4": -0.09, "C5": -0.78, "C8": -0.05, "C9": -0.15, "C12": -0.47}, "work_function_eV": {"clean": 5.14, "with_it": 4.36}, "d_band_centre_of_the_bonded_atoms_when_clean_eV": -1.33, "largest_move_of_a_slab_atom_Å": 0.26, "wavenumbers_cm-1": "793i 119 170 211 259 300 346 366 411 454 480 539 577 610 650 690 721 748 770 829 905 911 927 941 974 992 1126 1157 1254 1295 1319 1419 1436 1453 1882 2961 3001 3018 3036 3074 3095 3113", "structure_Å": "C1 0.00 0.00 2.20; H2 -1.05 -0.19 2.44; H3 0.42 0.88 2.68; C4 0.83 -1.12 1.92; C5 0.27 -2.44 1.49; H6 -1.42 -2.29 1.62; H7 0.25 -3.23 2.25; C8 2.28 -1.09 2.19; C9 3.08 -2.28 2.19; H10 4.07 -2.18 2.65; H11 2.58 -3.22 2.42; C12 2.96 0.18 2.18; H13 2.40 1.07 2.49; H14 3.99 0.19 2.56; Ru(s) 0.27 -0.02 -0.03; Si(s) 1.25 -2.75 -0.09; Ru(s) -1.42 -2.42 -0.02; Si(s) 2.93 0.05 0.15; Ru(s) 3.72 -2.54 -0.05"}}, "run_times": ["a search for a fragment's poses with the learned potential PET-MAD (78 atoms): 331 s on 16 vCPUs (AMD EPYC).", "a search for a step's saddles with the learned potential PET-MAD (78 atoms): 811 s on 16 vCPUs (AMD EPYC).", "rev-vdW-DF2 search for a saddle and its ends in our DFT code, with the learned potential PET-MAD choosing the steps, 2 runs (78 atoms): 427 to 1,124 s each on 16 vCPUs (AMD EPYC, Intel Xeon).", "rev-vdW-DF2 relaxation of a slab in our DFT code (64 atoms): 22 s on 16 vCPUs (AMD EPYC).", "rev-vdW-DF2 single point on a slab in our DFT code, with a search for lower electronic states, 3 runs (64 to 78 atoms): 13 to 236 s each on 16 vCPUs (AMD EPYC).", "r²SCAN+rVV10 single point on a slab in our DFT code, with a search for lower electronic states, 2 runs (64 to 78 atoms): 57 to 83 s each on 16 vCPUs (AMD EPYC).", "optB88-vdW single point on a slab in our DFT code, with a search for lower electronic states, 2 runs (64 to 78 atoms): 25 to 30 s each on 16 vCPUs (AMD EPYC).", "RPBE single point on a slab in our DFT code, with a search for lower electronic states, 2 runs (64 to 78 atoms): 15 to 22 s each on 16 vCPUs (AMD EPYC).", "searches for saddles and their ends with a learned potential, and not DFT (78 atoms): 15 s on one shared H100.", "rev-vdW-DF2 force constants of an adsorbate by finite differences in our DFT code, 3 runs (78 atoms): 268 to 884 s each on 16 vCPUs (AMD EPYC, Intel Xeon)."]}